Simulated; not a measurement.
{"formula": "KPO2NH", "space_group": "R-3", "property": "core-level shift in X-ray photoemission", "of": {"line": "N 1s", "reference": "TiN, in space group 225"}, "method": {"name": "r²SCAN without spin–orbit coupling, with a core electron taken out of one atom in a supercell of 72 atoms, and the valence electrons relaxed (ΔSCF). Our own script subtracts the reference crystal's result", "program": "VASP 6.6.1, with our DFT code and pydefect 0.10.1 for a charged supercell's images", "known_error": "In our tests on 16 lines of oxides with a gap, 11 shifts were 0.4 to 1.5 eV above the measured ones, by 1.1 on average, and the others, which were Ti's and those of the narrow-gap Bi₂O₂Se, were up to 0.8 below them."}, "notes": ["The hole leaves the supercell charged. The screening part includes a correction of +0.85 eV for its periodic images, with the electrons' permittivity of 2.4 to 2.5 that our DFT code gives in r²SCAN.", "Counted from the valence band's top, as the known error's measurements of such crystals are too, a shift tells as much of that top as of the atom's charge. Counted from the Fermi level, as most spectra are, the line would lie higher by up to that top's real distance from the conduction band. The top is r²SCAN's, whose error differs between kinds of state, so a small shift between two crystals with unlike tops may be the functional's.", "A positive shift is a higher binding energy than the reference's. The initial-state part is from the level's depth in the ground state, and the screening part is positive where the hole is screened less well than in the reference. Satellites, vibrations and surfaces are left out.", "The level's depth is from the crystal's own cell, and the screening part from two runs of the supercell with the same settings, with the hole and without. There the hole's atom is a species of its own, and the others may have softer PAW files.", "The reference was calculated at its measured structure.", "The remaining notes are on the crystal's structure and ground state.", "The gap in r²SCAN is typically 20 to 30% too narrow, by our tests."], "structure": {"cell": {"a": 12.641, "c": 10.174}, "sites": [["K", "18f", 0.0376, 0.2636, 0.0902], ["P", "18f", 0.0229, 0.1472, 0.6976], ["O", "18f", 0.029, 0.1749, 0.8411], ["O", "18f", 0.0392, 0.2437, 0.6], ["N", "18f", 0.0211, 0.1332, 0.3379], ["H", "18f", 0.0284, 0.1696, 0.43]], "relaxed_in": "r²SCAN", "starting_structure": "a calculated one from the Materials Project"}, "values": {"binding_energy_from_the_valence_band_top_eV": 396.74, "binding_energy_shift_eV": -0.43, "initial_state_part_eV": -3.01, "screening_part_eV": 2.57, "counted_from": "the valence band's top", "reference_counted_from": "the Fermi level"}, "ground_state": {"method": "r²SCAN", "program": "our DFT code", "energy_above_hull_meV_per_atom": 0, "magnetic_order": "none"}, "run_times": {"this_property": ["Our DFT code, r²SCAN DFPT permittivity and Born charges with their ground state (36 atoms, 3×3×3 k-mesh, further k-points of its own for the field's response): 20 s on 16 vCPUs (AMD EPYC).", "pydefect, image-charge correction: 1 s on 4 vCPUs (AMD EPYC).", "Its runs, timed or not, include those on its reference."]}}